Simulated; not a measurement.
{"formula": "LiZnAsO4", "space_group": "R3", "property": "Bader charges", "method": {"name": "r²SCAN, with Bader's analysis of the density", "program": "our DFT code", "known_error": "In our tests on over 100 crystals, our DFT code's and VASP's mean charges of an element differed by 0.01 e in the median, and by about 0.3 e at most, in perchlorates, where our DFT code's match a calculation with all the electrons."}, "notes": ["A Bader charge is not an oxidation state: in a salt it's usually smaller, and in an alloy it also counts how the atoms share the space.", "Our own script averages the atoms' charges, and gives any maximum of the density on a bond between two like atoms of a non-metal or metalloid to those atoms.", "The remaining notes are on the crystal's structure and ground state.", "The gap in r²SCAN is typically 20 to 30% too narrow, by our tests."], "values": {"mean_charges_e": {"Li": 0.9, "Zn": 1.38, "As": 2.85, "O": -1.28}, "mean_basin_volumes_Å3": {"Li": 3.0, "Zn": 10.9, "As": 7.7, "O": 16.2}}, "structure": {"cell": {"a": 14.057, "c": 9.365}, "sites": [["Li", "9b", 0.0174, 0.2081, 0], ["Li", "9b", 0.1422, 0.6886, 0.1654], ["Zn", "9b", 0.0211, 0.2138, 0.331], ["Zn", "9b", 0.1416, 0.686, 0.4968], ["As", "9b", 0.0166, 0.2137, 0.6663], ["As", "9b", 0.1369, 0.6832, 0.8326], ["O", "9b", 0.0054, 0.3277, 0.6658], ["O", "9b", 0.01, 0.6677, 0.8353], ["O", "9b", 0.0801, 0.2072, 0.8155], ["O", "9b", 0.0837, 0.2102, 0.5178], ["O", "9b", 0.1016, 0.2125, 0.1642], ["O", "9b", 0.2052, 0.7486, 0.6825], ["O", "9b", 0.2076, 0.7506, 0.9804], ["O", "9b", 0.2169, 0.1127, 0.6644]], "relaxed_in": "r²SCAN", "starting_structure": "a calculated one from the Materials Project"}, "ground_state": {"method": "r²SCAN", "program": "our DFT code", "energy_above_hull_meV_per_atom": 0, "magnetic_order": "none"}, "notes_on_the_results": {"notes": ["The basins leave out 3% of the cell, where the density is under 0.001 electrons per bohr³."]}, "run_times": {"this_property": ["Our DFT code, r²SCAN single point with Bader charges (42 atoms, 80 k-points): 30 s on 16 vCPUs (AMD EPYC)."]}}